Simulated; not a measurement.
{"formula": "K2CaPbSb2", "space_group": "Ibam", "property": "orbital make-up of the electronic states", "method": {"name": "r²SCAN+rVV10, with Löwdin's projections of the states", "program": "our DFT code", "known_error": "In our tests on 61 crystals, our DFT code and VASP agreed within 0.05 eV on a centre and 1 point on a share nine times in ten, but another choice of orbitals often changes a share by 10 to 60% of itself, and typically moves a centre by 0.1 eV, or by 0.3 for an early metal's d and 0.7 for a metal's p."}, "notes": ["Our DFT code projects the states on free atoms' orbitals, made orthogonal by Löwdin's method, and our own script averages over energy, so counts and shares are approximate.", "A shell's centre is the mean energy of the middle 80% of its filled states, over all its element's atoms, and its marks are the means around their 10% and 90% points. Its count includes its share of the bonds, so a formally empty shell has one too.", "Energies are from the valence-band top, and states are counted down to −17 eV. A shell may have gaps between its marks, so its centre is a mean and needn't be a level. Weight in a distant band can pull a mark far out, and the centre too.", "The shares of the highest filled and the lowest empty state are means over any states that are degenerate with them. Those within 0.3 eV can differ, since a flatter band nearby can outweigh that state.", "The rest of the states lies in shells that aren't named, such as most elements' outer s, or in no orbital, as between the atoms. Most metals' empty p shells aren't projected on, so their neighbours' counts and shares take in part of that weight.", "The empty d shell of Ca is projected on for the shares, and not for the counts.", "The d shell of Ca is wide enough to take in part of the neighbours' states, so its weight in the filled states can be too high.", "These states are calculated without spin–orbit coupling, which would split Pb 6p and Sb 5p.", "The remaining notes are on the crystal's structure and ground state.", "Without spin–orbit coupling, the gap in r²SCAN+rVV10 of a compound of Pb, Bi or Po can be far wider than the real one, as it is in PbTe and Bi₂Te₃."], "values": {"filled_shells": {"K 3p": {"electrons_per_atom": 6.0, "centre_eV": -15.47, "lower_mark_eV": -15.5, "upper_mark_eV": -15.4}, "Pb 6s": {"electrons_per_atom": 1.9, "centre_eV": -8.32, "lower_mark_eV": -10.6, "upper_mark_eV": -2.2}, "Pb 6p": {"electrons_per_atom": 2.2, "centre_eV": null, "lower_mark_eV": null, "upper_mark_eV": -1.9}, "Sb 5s": {"electrons_per_atom": 1.7, "centre_eV": -8.82, "lower_mark_eV": -10.1, "upper_mark_eV": -6.9}, "Sb 5p": {"electrons_per_atom": 4.3, "centre_eV": -1.99, "lower_mark_eV": -3.4, "upper_mark_eV": -0.9}}, "shares_within_0.3_eV_of_the_valence_band_top_percent": {"Sb 5p": 63, "Pb 6s": 14, "Ca 3d": 9, "Pb 6p": 3, "Sb 5s": 2, "the rest": 9}, "shares_within_0.3_eV_of_the_conduction_band_bottom_percent": {"Pb 6p": 28, "Sb 5p": 23, "Ca 3d": 20, "Sb 5s": 4, "the rest": 23}, "shares_of_the_highest_filled_state_percent": {"Sb 5p": 70, "Pb 6s": 16, "Ca 3d": 5, "Sb 5s": 1, "the rest": 7}, "shares_of_the_lowest_empty_state_percent": {"Pb 6p": 29, "Sb 5p": 27, "Ca 3d": 13, "Sb 5s": 5, "the rest": 27}}, "structure": {"cell": {"a": 7.259, "b": 16.797, "c": 7.467}, "sites": [["K", "8j", 0.2254, 0.3211, 0], ["Ca", "4a", 0, 0, 0.25], ["Pb", "4b", 0.5, 0, 0.25], ["Sb", "8j", 0.2397, 0.1094, 0]], "relaxed_in": "r²SCAN+rVV10", "starting_structure": "a calculated one from the Alexandria database"}, "ground_state": {"method": "r²SCAN+rVV10", "program": "our DFT code", "energy_above_hull_meV_per_atom": 45, "magnetic_order": "none"}, "notes_on_the_results": {"notes": ["Part of Pb 6p lies far down, among the s bands, which pull its lower mark down to −8.3 eV, and can pull its centre too, which comes out at −3.21 eV, so neither is given as a value.", "The highest energy at which K 3p holds most of the states is −15.41 eV, and the next band begins 4.55 eV above that."]}, "run_times": {"this_property": ["Our DFT code, r²SCAN+rVV10 single point with density of states, 2 runs (12 atoms, 5×5×5 k-mesh, 9×9×9 k-mesh for the density of states): 55 s each on 16 vCPUs (Intel Xeon).", "Of these, the runs added for the analysis of the shells (methods run: r²SCAN+rVV10) used 15 vCPU-minutes.", "Of these, the runs added for the analysis of the band edges (methods run: r²SCAN+rVV10) used 15 vCPU-minutes.", "A calculation may also rest on runs that weren't added for it."]}}